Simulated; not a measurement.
{"formula": "SrClF", "space_group": "P4/nmm", "property": "the elastic constants, and the bulk, shear and Young's moduli, in a hybrid", "method": {"name": "small strains in a hybrid, starting from the crystal as relaxed in r²SCANh", "program": "dft", "run_in": "r²SCANh", "as_run": ["The DFT code strained the relaxed crystal in r²SCANh. Its stresses are corrected for a coarse k-mesh by runs of r²SCAN."], "in_general": "The crystal is strained slightly along each independent direction, in the hybrid that relaxed it and its own magnetic order. Each cell's atoms are relaxed on a coarse k-mesh, and r²SCAN's change of stress on a fine one corrects for that, except in a magnetic or correlated insulator, or where a strain nearly closes r²SCAN's gap. The moduli are Hill's means at 0 K. The DFT code relaxes the crystal and each strained cell's atoms, and gives the stresses. Our own scripts combine them and fit the constants."}, "notes": ["The DFT code strained the relaxed crystal in r²SCANh. Its stresses are corrected for a coarse k-mesh by runs of r²SCAN."], "structure": {"origin_choice": 2, "cell": {"a": 4.119, "c": 6.971}, "sites": [["Sr", "2c", 0.25, 0.25, 0.1999], ["Cl", "2c", 0.25, 0.25, 0.6457], ["F", "2a", 0.75, 0.25, 0]], "relaxed_in": "r²SCANh", "starting_structure": "a measured one from the Crystallography Open Database"}, "values": {"bulk_modulus_in_GPa": 55, "shear_modulus_in_GPa": 28, "Young's_modulus_in_GPa": 72}, "notes_on_the_results": {"notes": ["Elastic constants in GPa (atoms relaxed under strains of about 1%, x along a and y in the plane of a and b): C₁₁ = 95.8, C₁₂ = 28.6, C₁₃ = 42.0, C₃₃ = 75.7, C₄₄ = 30.0, C₆₆ = 31.9.", "A polycrystal, by Hill's mean: bulk modulus 54.7 GPa, shear modulus 28.0 GPa, Young's modulus 71.7 GPa, Poisson's ratio 0.28.", "Held at the hybrid's lattice and not its own, and with its atoms relaxed, r²SCAN gives a bulk modulus of 55.2 GPa and a shear modulus of 28.0 GPa."]}, "run_times": {"this_calculation": ["r²SCAN relaxation in a fixed cell for the elastic constants, 5 runs (6 atoms, 150 k-points): from 7 s to 10 s (both of those: 4 steps) on 4 vCPUs (Intel Xeon), summing to 43 s.", "r²SCANh relaxation in a fixed cell for the elastic constants, 4 runs (6 atoms, 32 k-points, 3 steps): 6 to 9 s each on 16 vCPUs (AMD EPYC), summing to 30 s.", "r²SCAN single point for the elastic constants, 8 runs (6 atoms): from 4 s (32 k-points) to 6 s (150 k-points) on 4 vCPUs (Intel Xeon), summing to 41 s.", "Together these used 14 vCPU-minutes."]}}